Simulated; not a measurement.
{"formula": "Sr2MgIr3Sn4", "space_group": "P-4m2", "property": "optical response and colour of a metal", "method": {"name": "r²SCAN", "program": "dft", "known_error": "In our tests on 21 metals, its reflectance near 633 nm missed the measured one by 4 percentage points in the median, but by 19 to 28 in copper, TiN and AuAl₂, and in an earlier test by 38 in VN."}, "notes": ["The spectrum is that of independent particles, without local fields or spin–orbit coupling. The free electrons' damping isn't calculated, but taken as 0.1 eV. The transitions between bands are smeared by 0.1 eV, and their lifetimes, which would smooth peaks and dips, are left out.", "A reflectance is a flat surface's at normal incidence, and the colour is that of its mirror reflection in daylight. They and ε are means over polarisations. The film is free-standing and has that mean ε, and the sunlight is AM1.5G. The sphere is far smaller than the wavelength, and a value for a range is a mean over photon energy.", "The lowest plasmon is taken as the first energy at which ε₁ rises through zero with an ε₂ under 2, or under 5 if that zero is sharp. The strongest peak of energy loss can lie far higher. Over 8 eV ε₁ often grazes zero, so the plasmon can be many eV wide, and another zero could have counted. Its energy hasn't been tested against measurement."], "values": {"unscreened_plasma_energy_of_free_electrons_eV": 3.95, "least_unscreened_plasma_energy_over_polarisations_eV": 2.65, "polarisation_of_plasmon_and_onset": "across c", "lowest_plasmon_eV": 13.4, "interband_onset_eV": null, "reflectance_percent": {"450 nm": 38, "550 nm": 54, "633 nm": 54, "650 nm": 55}, "permittivity_at_633_nm": {"ε1": -4.4, "ε2": 11}, "interband_ε2": {"0.5 eV": 72, "0.75 eV": 52, "1 eV": 35, "1.25 eV": 21, "1.5 eV": 17, "2 eV": 11, "3 eV": 7.6, "5 eV": 6.3}, "plasmonic_quality_−ε1/ε2_at_633_nm": 0.4, "colour_CIELAB": {"L*": 78, "a*": -4, "b*": 14, "C*": 15}, "sunlight_absorbed_by_an_opaque_piece_percent": 39, "daylight_through_a_10_nm_film_percent": 40, "width_of_hyperbolic_range_eV": 0.0, "absorption_of_a_small_sphere_in_water_um2_per_um3": {"400 to 700 nm": 28, "700 to 1350 nm": 6.3}, "mean_interband_ε2_from_800_to_2500_nm": 38}, "structure": {"cell": {"a": 4.522, "c": 11.32}, "sites": [["Sr", "2g", 0, 0.5, 0.257], ["Mg", "1a", 0, 0, 0], ["Ir", "1b", 0.5, 0.5, 0], ["Ir", "2g", 0, 0.5, 0.6258], ["Sn", "1c", 0.5, 0.5, 0.5], ["Sn", "1d", 0, 0, 0.5], ["Sn", "2g", 0, 0.5, 0.8591]], "relaxed_in": "r²SCAN", "starting_structure": "a calculated one from the Alexandria database"}, "ground_state": {"method": "r²SCAN", "program": "dft", "energy_above_hull_meV_per_atom": 89, "magnetic_order": "none"}, "notes_on_the_results": {"notes": ["The free electrons' plasma energy is 3.95 eV (4.5 across c and 2.7 along c). The plasmon is given for light polarised across c, where the crystal conducts best. That polarisation's ε₁ first rises through zero at 2.66 eV, but with an ε₂ of 6.6 that is too damped to count as a plasmon. The lowest zero that is sharp, or has little loss, is the plasmon at 13.40 eV.", "Up to 8 eV, the mean ε₂ of the transitions between bands has a local peak of 7.1 at 6.4 eV. For light polarised across c, the ε₂ of the transitions between bands is already over 1 at 0.3 eV, the lowest energy that is looked at, so no onset is given. A clear window, in which it stays under 1 just above the plasmon, is looked for only where the plasmon lies under 5 eV.", "At 633 nm, depending on the polarisation, it reflects 51% across c and 60% along c, a contrast of 9 points.", "The absorption of a small sphere of it in water has no strong, clear peak between 0.5 and 5 eV. The sphere's plasmon needs ε₁ near −3.5 and a small ε₂.", "From 2.67 eV to 3.13 eV, ε₁ is negative for one polarisation and positive for another, and that is the widest of several such stretches. But to count as hyperbolic it has to be larger in size than ε₂ in both, and no such range is 0.05 eV wide. Within that stretch it comes nearest at 2.84 eV, where ε is 1.2 + 7.5i across c and −1.9 + 6.2i along c."]}, "run_times": {"this_property": ["r²SCAN single point with independent-particle optics (10 atoms, 256 k-points, 128-point k-mesh for the optics, 163 bands, k·p interpolation between the k-points): 3.3 min on 4 vCPUs (Intel Xeon)."]}}